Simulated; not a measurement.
{"series": "Core levels of the products of the adsorption of the C2 hydrocarbons on amorphous SiO₂ with 4.1 OH per nm²", "what_changes": "the order of the C–C bond", "about": "These values are gathered from the members' own records, and the series may have further members that aren't given here. A pair of members is compared in the methods that have both. The methods disagree on it if two put it in opposite orders, each by more than any stated margin, and it's otherwise too close to tell if one is within that margin. Signs are counted likewise. A percentage is null where the mean size is within the margin. Agreement between methods doesn't show that they're right.", "quantities": [{"quantity": "C 1s binding energy from the clean face's vacuum level, in eV", "methods_and_checks": ["Plane-wave PAW DFT in VASP 6.6.1, as the difference of total energies with and without a core hole, corrected on a surface for the hole's periodic images. Each functional takes the same structure, which r²SCAN+rVV10 in our DFT code relaxed, mostly from a learned potential's proposal. Each element's binding energies are tied to one measured line, so the functionals' agreement on their size shows little, and it's their changes between members that test them. The runs have a frozen core, and on our test molecules r²SCAN's 2p shifts of Al, Si, P and S were on average 6 to 7% larger than all-electron PySCF's, by up to 0.6 eV, and some metals' were off by as large a share or more. A small shift whose initial- and final-state parts nearly cancel can be off by a larger one. A member with unlike atoms of an element gives the sort that its note names. Unless the quantity names an element, that atom can be of another element from one member to the next, as the one that binds comes first. Outside metals each face has its own zero, its vacuum level, so a change of binding energy between faces includes that of their potentials, and spectra wouldn't show it as it stands. Members can differ in their site and coverage, and their own records have the known errors."], "members": [{"member": "C2H4", "note": "1s of C in C2H4, bonded to 2 H and C, and to O of the surface; its sort is unchecked against measurements", "r²SCAN": 292.48, "HSE06": 292.54, "PBEsol": 292.4}, {"member": "C2H2", "note": "1s of C in C2H2, bonded to H and C, and to O of the surface; its sort is unchecked against measurements", "r²SCAN": 292.55, "HSE06": 292.65, "PBEsol": 292.47}], "agreement": {"margin": 0.1, "all methods": {"on_each_member's_sign": {"agree": 2, "disagree": 0}, "on_each_pair's_order": {"agree": 0, "disagree": 0, "too_close_to_tell": 1}}, "HSE06 against r²SCAN": {"on_each_member's_sign": {"agree": 2, "disagree": 0}, "on_each_pair's_order": {"agree": 0, "disagree": 0, "too_close_to_tell": 1}, "mean_difference": 0.08, "mean_absolute_difference_as_percent_of_the_mean_size": 0.0, "mean_absolute_difference_in_changes_between_members_as_percent_of_their_mean_size": null}, "PBEsol against r²SCAN": {"on_each_member's_sign": {"agree": 2, "disagree": 0}, "on_each_pair's_order": {"agree": 0, "disagree": 0, "too_close_to_tell": 1}, "mean_difference": -0.08, "mean_absolute_difference_as_percent_of_the_mean_size": 0.0, "mean_absolute_difference_in_changes_between_members_as_percent_of_their_mean_size": null}}}, {"quantity": "shift of the named atom's line from the free molecule's, in eV", "methods_and_checks": ["Plane-wave PAW DFT in VASP 6.6.1, as the difference of total energies with and without a core hole, corrected on a surface for the hole's periodic images. Each functional takes the same structure, which r²SCAN+rVV10 in our DFT code relaxed, mostly from a learned potential's proposal. Each element's binding energies are tied to one measured line, so the functionals' agreement on their size shows little, and it's their changes between members that test them. The runs have a frozen core, and on our test molecules r²SCAN's 2p shifts of Al, Si, P and S were on average 6 to 7% larger than all-electron PySCF's, by up to 0.6 eV, and some metals' were off by as large a share or more. A small shift whose initial- and final-state parts nearly cancel can be off by a larger one. A member with unlike atoms of an element gives the sort that its note names. Unless the quantity names an element, that atom can be of another element from one member to the next, as the one that binds comes first. Outside metals each face has its own zero, its vacuum level, so a change of binding energy between faces includes that of their potentials, and spectra wouldn't show it as it stands. Members can differ in their site and coverage, and their own records have the known errors."], "members": [{"member": "C2H4", "note": "1s of C in C2H4, bonded to 2 H and C, and to O of the surface; counted from free C2H4's C bonded to 2 H and C; its sort is unchecked against measurements", "r²SCAN": 1.64, "HSE06": 1.69, "PBEsol": 1.47}, {"member": "C2H2", "note": "1s of C in C2H2, bonded to H and C, and to O of the surface; counted from free C2H2's C bonded to H and C; its sort is unchecked against measurements", "r²SCAN": 1.19, "HSE06": 1.25, "PBEsol": 1.0}], "agreement": {"margin": 0.1, "all methods": {"on_each_member's_sign": {"agree": 2, "disagree": 0}, "on_each_pair's_order": {"agree": 1, "disagree": 0}}, "HSE06 against r²SCAN": {"on_each_member's_sign": {"agree": 2, "disagree": 0}, "on_each_pair's_order": {"agree": 1, "disagree": 0}, "mean_difference": 0.055, "mean_absolute_difference_as_percent_of_the_mean_size": 3.9, "mean_absolute_difference_in_changes_between_members_as_percent_of_their_mean_size": 2.2}, "PBEsol against r²SCAN": {"on_each_member's_sign": {"agree": 2, "disagree": 0}, "on_each_pair's_order": {"agree": 1, "disagree": 0}, "mean_difference": -0.18, "mean_absolute_difference_as_percent_of_the_mean_size": 12.7, "mean_absolute_difference_in_changes_between_members_as_percent_of_their_mean_size": 4.4}}}, {"quantity": "shift from the substrate's own line, of a surface atom that the species has changed, in eV", "methods_and_checks": ["Plane-wave PAW DFT in VASP 6.6.1, as the difference of total energies with and without a core hole, corrected on a surface for the hole's periodic images. Each functional takes the same structure, which r²SCAN+rVV10 in our DFT code relaxed, mostly from a learned potential's proposal. Each element's binding energies are tied to one measured line, so the functionals' agreement on their size shows little, and it's their changes between members that test them. The runs have a frozen core, and on our test molecules r²SCAN's 2p shifts of Al, Si, P and S were on average 6 to 7% larger than all-electron PySCF's, by up to 0.6 eV, and some metals' were off by as large a share or more. A small shift whose initial- and final-state parts nearly cancel can be off by a larger one. A member with unlike atoms of an element gives the sort that its note names. Unless the quantity names an element, that atom can be of another element from one member to the next, as the one that binds comes first. Outside metals each face has its own zero, its vacuum level, so a change of binding energy between faces includes that of their potentials, and spectra wouldn't show it as it stands. Members can differ in their site and coverage, and their own records have the known errors."], "members": [{"member": "C2H4", "note": "1s of surface O bonded to Si, and to C of the species; its sort is unchecked against measurements", "r²SCAN": -0.11, "HSE06": -0.08, "PBEsol": -0.04}, {"member": "C2H2", "note": "1s of surface O bonded to Si, and to C of the species; its sort is unchecked against measurements", "r²SCAN": 0.49, "HSE06": 0.51, "PBEsol": 0.54}], "agreement": {"margin": 0.1, "all methods": {"on_each_member's_sign": {"agree": 1, "disagree": 0, "too_close_to_tell": 1}, "on_each_pair's_order": {"agree": 1, "disagree": 0}}, "HSE06 against r²SCAN": {"on_each_member's_sign": {"agree": 1, "disagree": 0, "too_close_to_tell": 1}, "on_each_pair's_order": {"agree": 1, "disagree": 0}, "mean_difference": 0.025, "mean_absolute_difference_as_percent_of_the_mean_size": 8.3, "mean_absolute_difference_in_changes_between_members_as_percent_of_their_mean_size": 1.7}, "PBEsol against r²SCAN": {"on_each_member's_sign": {"agree": 1, "disagree": 0, "too_close_to_tell": 1}, "on_each_pair's_order": {"agree": 1, "disagree": 0}, "mean_difference": 0.06, "mean_absolute_difference_as_percent_of_the_mean_size": 20.0, "mean_absolute_difference_in_changes_between_members_as_percent_of_their_mean_size": 3.3}}}]}